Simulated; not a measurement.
{"formula": "Ca6AuBi5", "space_group": "Cmmm", "property": "orbital make-up of the electronic states", "method": {"name": "r²SCAN+rVV10, with Löwdin's projections of the states", "program": "our DFT code", "known_error": "In our tests on 61 crystals, our DFT code and VASP agreed within 0.05 eV on a centre and 1 point on a share nine times in ten, but another choice of orbitals often changes a share by 10 to 60% of itself, and typically moves a centre by 0.1 eV, or by 0.3 for an early metal's d and 0.7 for a metal's p."}, "notes": ["Our DFT code projects the states on free atoms' orbitals, made orthogonal by Löwdin's method, and our own script averages over energy, so counts and shares are approximate.", "A shell's centre is the mean energy of the middle 80% of its filled states, over all its element's atoms, and its marks are the means around their 10% and 90% points. Its count includes its share of the bonds, so a formally empty shell has one too.", "Energies are from the Fermi level, and states are counted down to −12 eV, or −17 for Bi 6s and Bi 6p. A shell may have gaps between its marks, so its centre is a mean and needn't be a level. Weight in a distant band can pull a mark far out, and the centre too.", "Densities of states are of both spins, and are converged to about 5%, except beside narrow peaks and in dips. Those at the Fermi level are averaged over about 0.1 eV, so beside a steep edge they take in its tail.", "The rest of the states lies in shells that aren't named, such as most elements' outer s, or in no orbital, as between the atoms. Most metals' empty p shells aren't projected on, so their neighbours' counts and shares take in part of that weight.", "The empty d shell of Ca is projected on for the shares, and not for the counts.", "The d shell of Ca is wide enough to take in part of the neighbours' states, so its weight at the Fermi level can be too high.", "These states are calculated without spin–orbit coupling, which would split Au 5d and Bi 6p."], "values": {"filled_shells": {"Au 5d": {"electrons_per_atom": 9.9, "centre_eV": -4.16, "lower_mark_eV": -4.3, "upper_mark_eV": -3.6}, "Bi 6s": {"electrons_per_atom": 1.9, "centre_eV": -10.8, "lower_mark_eV": -11.5, "upper_mark_eV": -8.3}, "Bi 6p": {"electrons_per_atom": 4.4, "centre_eV": -2.27, "lower_mark_eV": -4.0, "upper_mark_eV": -0.6}}, "states_at_the_fermi_level_per_eV_per_atom": 0.42, "mean_states_per_eV_per_atom_in_ranges_from_the_fermi_level": {"−1.5 to 0 eV": 0.48, "−0.3 to 0 eV": 0.48, "0 to 0.3 eV": 0.39, "0 to 1.5 eV": 0.43}, "shares_at_the_fermi_level_percent": {"Bi 6p": 67, "Ca 3d": 23, "Bi 6s": 2, "the rest": 8}, "states_at_the_fermi_level_per_eV_per_atom_of_its_element": {"Ca 3d": 0.19, "Au 5d": 0.019, "Bi 6s": 0.018, "Bi 6p": 0.67}}, "structure": {"cell": {"a": 5.589, "b": 16.778, "c": 7.481}, "sites": [["Ca", "4k", 0, 0, 0.2436], ["Ca", "8n", 0, 0.3393, 0.2411], ["Au", "2b", 0.5, 0, 0], ["Bi", "2c", 0.5, 0, 0.5], ["Bi", "4i", 0, 0.1622, 0], ["Bi", "4j", 0, 0.1692, 0.5]], "relaxed_in": "r²SCAN+rVV10", "starting_structure": "a calculated one from the Alexandria database"}, "ground_state": {"method": "r²SCAN+rVV10", "program": "our DFT code", "energy_above_hull_meV_per_atom": 116, "magnetic_order": "none"}, "notes_on_the_results": {"notes": ["Within 1.5 eV of the Fermi level the density of states, per eV and atom and averaged over about 0.1 eV, is highest (0.73) at the upper end of that range. Within 1.5 eV of the Fermi level it is lowest (0.24) at +0.75 eV."]}, "run_times": {"this_property": ["Our DFT code, r²SCAN+rVV10 single point with density of states, 2 runs (12 atoms, 245 k-points, 1,521-point k-mesh for the density of states): 93 s to 2.0 min each on 16 vCPUs (Intel Xeon).", "Of these, the runs added for the analysis of the shells (methods run: r²SCAN+rVV10) used 25 vCPU-minutes.", "Of these, the runs added for the analysis of the Fermi level (methods run: r²SCAN+rVV10) used 32 vCPU-minutes.", "A calculation may also rest on runs that weren't added for it."]}}